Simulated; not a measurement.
{"reaction": "Al(acac)3 + NH3 → Al(NH2)(acac)2 + Hacac", "what": "Exchange of acac in tris(acetylacetonato)aluminium with NH3, in the gas", "ligands": {"acac": "acetylacetonato", "NH2": "amido"}, "about": "Each species is calculated as one uncharged molecule in vacuum, in its lowest form found, whatever its form in a real solid, liquid or vapour. Molecules are chosen to fill series, and some have never been made.", "series": ["Exchange of acac in M(acac)3 with NH3, in the gas", "Exchange of X in AlX3 with NH3, in the gas", "Exchange of acac in Al(acac)3 with a co-reactant, in the gas"], "method": {"program": "The DFT code, in Gaussian basis sets, with all electrons and scalar relativity (X2C).", "structures": "Shapes, conformers and spins were searched with the learned potential OrbMol-v2. The lowest few of each spin were then relaxed in PBE0-D3(BJ), which also gave the harmonic vibrations. That used x2c-TZVPPall on C and H, and the energies' basis on other atoms.", "energies": "Single points on those structures, each with a search for lower electronic states, in x2c-TZVPPall (quadruple zeta from K on) with added diffuse functions, and with no counterpoise correction. Open shells are unrestricted, and so is a singlet where that lowers it. Each species has the spin that is lowest in ωB97M-V, which is the main method. ωB97M(2) is a double hybrid.", "thermal_terms": "An ideal gas at 1 bar, of rigid rotors with PBE0-D3(BJ)'s unscaled harmonic vibrations. The entropy of modes under about 100 cm⁻¹ is damped by Grimme's formula. Only one conformer counts, so entropies and free energies of floppy molecules are rough. All the methods share these terms, and the spin–orbit shift.", "charges_and_bond_orders": "Intrinsic charges and spin populations come from the DFT code's own form of intrinsic atomic orbitals, and bond orders are Wiberg–Mayer indices in similar orbitals.", "spin_orbit_coupling": "Only degenerate radicals' first-order lowering is counted, from their PBE0 orbitals, or for a free atom from the DFT code's built-in PBE atom."}, "check_against_measurements": "This reaction counts as unchecked, as the check had too few cases like it. On 30 measured exchange enthalpies (nearly all the mean, per ligand, of replacing all of a centre's halides, methyls or hydrides with HF or water), ωB97M-V is off by a mean of 5 kJ/mol (11%), and passes the marks that were set beforehand.", "check_of_the_search": "Of 139 random reactions that were searched again, with 2.5 times the effort and other random starts, 0 of 263 species and 2 of 32 saddles came out over 4 kJ/mol lower. The largest fall in a barrier was 41 kJ/mol (13%). The reaction enthalpies moved by a mean of 0.1 kJ/mol (0.04%). That leaves out 1 whose repeat hadn't ended.", "products_less_reactants": {"enthalpy_at_298_K_kJ_per_mol": {"ωB97M-V": 134.3, "PBE0-D3(BJ)": 124.8, "r²SCAN-D4": 134.3, "ωB97M(2)": 132.7}, "agreement": "The 4 values agree on its sign. They span 10 kJ/mol, or 7% of ωB97M-V's.", "its_parts_kJ_per_mol": {"ωB97M-V electronic energy": 136.4, "spin–orbit shift": 0.0, "PBE0-D3(BJ) zero-point energy": 1.2, "heating to 298 K": -3.2}, "PBE0-D3(BJ)_entropy_at_298_K_J_per_mol_K": 68, "ωB97M-V_Gibbs_energy_at_1_bar_kJ_per_mol": {"298 K": 114, "500 K": 99, "700 K": 83}, "D3(BJ)_dispersion's_part_of_PBE0's_value_kJ_per_mol": 14.0}, "barrier": {"path": "One step, in the reactant's spin, in which one molecule of the co-reactant binds to the centre, and passes a hydrogen to the leaving ligand's donor atom. No other mechanism was searched, and one may be faster. Any complex of the two reactants isn't calculated here. Where a Lewis acid meets a base such as NH3 or H2O, the barrier from their complex can be higher by 100 kJ/mol or more.", "search": "It's the lowest found in 32 tries with the learned potential OrbMol-v2, refined in ωB97M-V. Only the potential's own saddle, which lies close by, was followed downhill to both sides.", "check_against_measurements": "This kind of step is unchecked, as the check had no such case. A check on 9 measured activation energies (of β-hydride elimination from alkyls of B, Al and Ga, and of the decay of SiH4, Si2H6 and GeH4) missed its marks, as only 5 gave a saddle in PBE0. With ωB97M-V added for such saddles, 9 of the same cases give one, and ωB97M-V is off by a mean of 10 kJ/mol (6.3%), and most on Si2H6, whose saddle lies under its products. Its changes between like molecules are 83% off, and too few are clear for a verdict.", "notes": ["PBE0-D3(BJ) gave no saddle here that could be followed down to both sides, so for this barrier the structures and vibrations of the saddle and the reactants are ωB97M-V's.", "In enthalpy the saddle lies below the separate products, so parting those takes more than this barrier."], "from_the_separate_reactants_to_the_saddle_without_tunnelling": {"enthalpy_at_298_K_kJ_per_mol": {"ωB97M-V": 132.0, "PBE0-D3(BJ)": 126.2, "r²SCAN-D4": 131.0, "ωB97M(2)": 134.2}, "agreement": "The 4 values agree on its sign. They span 8 kJ/mol, or 6% of ωB97M-V's.", "its_parts_kJ_per_mol": {"ωB97M-V electronic energy": 138.8, "spin–orbit shift": 0.0, "ωB97M-V zero-point energy": -2.8, "heating to 298 K": -4.0}, "ωB97M-V_entropy_at_298_K_J_per_mol_K": -144, "ωB97M-V_Gibbs_energy_at_1_bar_kJ_per_mol": {"298 K": 175, "500 K": 205, "700 K": 235}, "D3(BJ)_dispersion's_part_of_PBE0's_value_kJ_per_mol": -13.4}, "saddle_in_ωB97M-V_with_PBE0's_charges_and_orders": {"imaginary_wavenumber_cm⁻¹": 550, "breaking": [{"bond": "N–H", "length_Å": 1.527, "order": 0.27}, {"bond": "Al–O", "length_Å": 2.283, "order": 0.19}], "forming": [{"bond": "O–H", "length_Å": 1.09, "order": 0.52}, {"bond": "Al–N", "length_Å": 1.874, "order": 0.59}], "moving_hydrogen's_intrinsic_charge_e": 0.38, "centre's_intrinsic_charge_e": 1.3, "atoms_Å": "Al 0.000 0.000 0.000; C -3.835 -1.241 -1.161; C -2.771 -0.699 -0.253; O -1.633 -0.520 -0.791; C -3.059 -0.416 1.079; C -2.113 0.179 1.919; C -2.465 0.524 3.335; O -0.934 0.471 1.560; H -3.505 -2.200 -1.561; H -3.955 -0.563 -2.006; H -4.788 -1.365 -0.654; H -4.048 -0.614 1.459; H -1.820 -0.051 4.000; H -2.251 1.578 3.507; H -3.505 0.314 3.566; C -0.931 -3.667 -0.551; C 0.235 -3.312 0.316; O 0.121 -2.109 0.865; C 1.265 -4.166 0.511; C 2.402 -3.932 1.395; C 3.394 -5.071 1.503; O 2.567 -2.904 2.031; H -1.851 -3.575 0.028; H -0.848 -4.680 -0.935; H -0.989 -2.960 -1.379; H 1.216 -5.119 0.003; H 3.796 -5.314 0.518; H 4.201 -4.791 2.173; H 2.896 -5.967 1.879; C -0.038 3.466 -2.287; C 0.204 2.024 -1.949; O -0.046 1.699 -0.746; C 0.679 1.147 -2.925; C 0.975 -0.194 -2.657; C 1.524 -1.074 -3.741; O 0.821 -0.749 -1.529; H -1.082 3.704 -2.087; H 0.568 4.086 -1.626; H 0.198 3.694 -3.322; H 0.857 1.527 -3.918; H 0.821 -1.888 -3.917; H 2.456 -1.521 -3.395; H 1.695 -0.535 -4.668; N 1.571 -0.158 1.008; H 1.015 -1.569 1.176; H 1.664 0.317 1.893; H 2.480 -0.207 0.571"}}, "rates": {"method": "Transition-state theory for this one path, with no tunnelling or recrossing, for a free precursor molecule in 100 Pa of the co-reactant. It's capped where the step or its reverse would outrun the collisions of hard spheres 5 Å across. Where the two bind by over about 90 kJ/mol, most of the precursor can be held as their complex, and reacts more slowly than this. It's the forward rate alone, in the high-pressure limit, so a small molecule at a reactor's pressure can be far slower, and a surface far faster. The rates aren't checked against measurements, and an error of 10 kJ/mol changes one 8-fold at 300 °C. The methods share their entropies, whose error can be tenfold too, and isn't in the spread.", "200 °C": {"log10_of_the_rate_per_s": {"ωB97M-V": -12.2, "PBE0-D3(BJ)": -11.6, "r²SCAN-D4": -12.1, "ωB97M(2)": -12.5}, "spread_across_methods_in_powers_of_ten": 0.9, "in_ωB97M-V": {"set_by": "the saddle", "ΔH_kJ_per_mol": 133, "log10_of_the_prefactor_of_exp(−ΔH/RT)_per_s": 2.4}}, "300 °C": {"log10_of_the_rate_per_s": {"ωB97M-V": -9.6, "PBE0-D3(BJ)": -9.1, "r²SCAN-D4": -9.5, "ωB97M(2)": -9.8}, "spread_across_methods_in_powers_of_ten": 0.7, "in_ωB97M-V": {"set_by": "the saddle", "ΔH_kJ_per_mol": 133, "log10_of_the_prefactor_of_exp(−ΔH/RT)_per_s": 2.5}}, "400 °C": {"log10_of_the_rate_per_s": {"ωB97M-V": -7.8, "PBE0-D3(BJ)": -7.4, "r²SCAN-D4": -7.7, "ωB97M(2)": -8.0}, "spread_across_methods_in_powers_of_ten": 0.6, "in_ωB97M-V": {"set_by": "the saddle", "ΔH_kJ_per_mol": 134, "log10_of_the_prefactor_of_exp(−ΔH/RT)_per_s": 2.6}}}, "species": [{"species": "Al(acac)3", "name": "tris(acetylacetonato)aluminium", "formula": "C15H21AlO6", "spin": "singlet", "starts_relaxed": {"by the learned potential": 32, "by DFT, until clearly higher": 1}, "in_PBE0-D3(BJ)": {"bonds_to_the_centre": [{"ligand": "acac", "count": 3, "binds": "by 2 of its 2 possible donor atoms", "distances_Å": {"Al–O": [1.882, 1.882]}, "sum_of_those_bonds'_orders": 0.85, "ligand's_intrinsic_charge_e": -0.44}], "angles_degrees": {"O–Al–O": [89, 90, 91, 179, 180]}, "centre's_charge_e": {"intrinsic": 1.31, "Bader": 2.6}, "dipole_moment_D": 0.29, "highest_filled_level_eV": -6.42, "orbital_gap_eV": 5.24, "zero_point_energy_kJ_per_mol": 897.3, "entropy_at_298_K_J_per_mol_K": 687, "strongest_harmonic_infrared_bands_[cm⁻¹,km/mol]": [[1454, 447], [1515, 363], [1542, 359], [1587, 1451], [1664, 1738]], "atoms_Å": "Al 0.000 0.000 0.000; C -3.605 -0.960 1.889; C -2.437 -0.122 1.473; O -1.571 -0.705 0.760; C -2.357 1.212 1.876; C -1.285 2.034 1.527; C -1.243 3.451 2.006; O -0.307 1.668 0.815; H -3.241 -1.836 2.429; H -4.114 -1.324 0.994; H -4.311 -0.414 2.512; H -3.147 1.619 2.488; H -0.334 3.600 2.593; H -1.179 4.117 1.144; H -2.111 3.714 2.607; C 1.143 -3.783 -1.379; C 1.053 -2.614 -0.449; O 0.312 -1.665 -0.832; C 1.758 -2.626 0.756; C 1.686 -1.577 1.674; C 2.442 -1.658 2.962; O 1.006 -0.525 1.503; H 0.142 -4.192 -1.530; H 1.802 -4.564 -1.007; H 1.497 -3.437 -2.352; H 2.366 -3.485 0.995; H 2.995 -2.590 3.064; H 3.134 -0.815 3.020; H 1.742 -1.555 3.794; C -1.640 1.208 -3.654; C -0.591 0.985 -2.610; O -1.003 0.520 -1.510; C 0.742 1.292 -2.886; C 1.756 1.138 -1.938; C 3.162 1.523 -2.278; O 1.578 0.689 -0.771; H -2.126 0.255 -3.874; H -2.407 1.873 -3.251; H -1.235 1.630 -4.571; H 0.995 1.686 -3.859; H 3.812 0.658 -2.137; H 3.496 2.292 -1.579; H 3.259 1.891 -3.297"}}, {"species": "NH3", "name": "ammonia", "formula": "H3N", "smiles": "N", "spin": "singlet"}, {"species": "Al(NH2)(acac)2", "name": "bis(acetylacetonato)(amido)aluminium", "formula": "C10H16AlNO4", "spin": "singlet", "starts_relaxed": {"by the learned potential": 32, "by DFT, until clearly higher": 1}, "in_PBE0-D3(BJ)": {"bonds_to_the_centre": [{"ligand": "NH2", "count": 1, "distances_Å": {"Al–N": 1.788}, "bond_order": 0.82, "relaxed_force_constant_N_per_m": 350, "ligand's_intrinsic_charge_e": -0.46}, {"ligand": "acac", "count": 2, "binds": "by 2 of its 2 possible donor atoms", "distances_Å": {"Al–O": [1.841, 1.906]}, "sum_of_those_bonds'_orders": 0.87, "ligand's_intrinsic_charge_e": -0.42}], "angles_degrees": {"N–Al–O": [93, 126], "O–Al–O": [87, 90, 109, 175]}, "centre's_charge_e": {"intrinsic": 1.31, "Bader": 2.56}, "dipole_moment_D": 3.06, "highest_filled_level_eV": -5.81, "orbital_gap_eV": 4.48, "zero_point_energy_kJ_per_mol": 666.3, "entropy_at_298_K_J_per_mol_K": 580, "strongest_harmonic_infrared_bands_[cm⁻¹,km/mol]": [[794, 196], [1457, 238], [1529, 260], [1589, 1109], [1664, 973]], "atoms_Å": "Al 0.000 0.000 0.000; N 1.367 -0.633 0.965; H 1.802 -1.527 0.822; H 1.804 -0.144 1.726; C -3.985 -0.195 1.141; C -2.611 0.383 1.051; O -1.783 -0.289 0.352; C -2.303 1.571 1.697; C -1.021 2.137 1.631; C -0.732 3.421 2.342; O -0.064 1.625 0.995; H -4.393 -0.306 0.134; H -3.922 -1.196 1.571; H -4.656 0.418 1.740; H -3.070 2.073 2.266; H -0.374 4.155 1.617; H -1.603 3.816 2.862; H 0.076 3.257 3.056; C 0.349 1.871 -3.688; C 0.205 0.727 -2.739; O 0.140 1.048 -1.507; C 0.148 -0.577 -3.209; C 0.012 -1.670 -2.342; C -0.046 -3.060 -2.892; O -0.067 -1.562 -1.090; H 1.256 2.426 -3.439; H -0.491 2.555 -3.554; H 0.394 1.547 -4.726; H 0.211 -0.754 -4.272; H -0.976 -3.531 -2.569; H 0.017 -3.082 -3.978; H 0.773 -3.644 -2.467"}}, {"species": "Hacac", "name": "acetylacetone (enol)", "formula": "C5H8O2", "smiles": "CC(=O)/C=C(/C)O", "spin": "singlet"}], "run_times": ["search over shapes, conformers and spins, with the learned potential OrbMol-v2, 4 runs (4 to 43 atoms): 11 to 353 s each on 4 vCPUs (AMD EPYC, Intel Xeon).", "PBE0-D3(BJ) relaxations and vibrations, in the DFT code, 2 runs (32 to 43 atoms): 323 to 514 s each on 16 vCPUs (AMD EPYC).", "single points in four functionals, with PBE0's charges and bond orders, in the DFT code, 3 runs (32 to 43 atoms): 172 to 370 s each on 16 vCPUs (AMD EPYC).", "PBE0-D3(BJ) relaxations and vibrations, in the DFT code, 2 runs (4 to 15 atoms): 7 to 47 s each on 4 vCPUs (AMD EPYC).", "single points in four functionals, with PBE0's charges and bond orders, in the DFT code, 3 runs (4 to 15 atoms): 7 to 66 s each on 4 vCPUs (AMD EPYC).", "search for the saddle point, with the learned potential OrbMol-v2 (47 atoms): 3,801 s on 4 vCPUs (AMD EPYC).", "PBE0-D3(BJ) saddle search and vibrations, in the DFT code (47 atoms): 105 s on 32 vCPUs (AMD EPYC).", "ωB97M-V saddle search, relaxations and vibrations, in the DFT code (47 atoms): 79 s on one H200.", "single points in four functionals, with PBE0's charges and bond orders, in the DFT code (47 atoms): 265 s on 32 vCPUs (AMD EPYC)."]}